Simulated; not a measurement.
{"formula": "Na2CrO4·4H2O", "space_group": "P2_1/c", "property": "surface energy and band edges", "of": {"face": "(0 1 1)", "termination": "H, with H at 0.08 Å and Na2O3 at 0.42 Å beneath it as cut"}, "method": {"name": "r²SCAN on a slab, with HSE06 for the band edges that are marked so", "program": "dft", "known_error": "In our tests on ten faces, ionisation energies were on average 0.4 eV off in HSE06 and 0.8 in r²SCAN, and up to 1.1 and 1.7 too low (MgO), and seven faces' affinities 0.3 and 0.4 eV off on average, and up to 0.9 and 1.2; the surface energy is untested."}, "notes": ["The band edges are the crystal's own, and leave out the face's states in the gap.", "The cut parts a slightly buckled plane of atoms, and a face that ends in the whole plane can have very different values.", "The cut breaks 12.1 Na–O (2.33 to 2.91 Å) bonds per nm², besides 4.0 H···O (1.74 to 1.86 Å) hydrogen bonds, for the two new faces together.", "The slab is bare and stoichiometric. A learned potential (PET-OMat) chose its cut and starting positions, from which r²SCAN relaxed it, with its middle held. A reconstruction may have been missed.", "The remaining notes are on the crystal's structure and ground state.", "In a chromate or an alkali metal's vanadate, the gap in r²SCAN can be too wide, as four were by 15 to 23% in our tests."], "caution": "Some of these results are doubtful; see the notes after them.", "structure": {"cell": {"a": 6.145, "b": 11.049, "c": 12.09, "beta": 104.83}, "sites": [["Na", "4e", 0.0218, 0.1777, 0.389], ["Na", "4e", 0.2509, 0.0731, 0.0028], ["Cr", "4e", 0.2367, 0.6017, 0.761], ["O", "4e", 0.1236, 0.5704, 0.6272], ["O", "4e", 0.1461, 0.2435, 0.5806], ["O", "4e", 0.1541, 0.5076, 0.8455], ["O", "4e", 0.1622, 0.7396, 0.7878], ["O", "4e", 0.3001, 0.5939, 0.0671], ["O", "4e", 0.3653, 0.2293, 0.888], ["O", "4e", 0.3839, 0.5558, 0.3781], ["O", "4e", 0.4829, 0.0946, 0.7129], ["H", "4e", 0.0369, 0.2443, 0.6269], ["H", "4e", 0.2511, 0.5628, 0.9888], ["H", "4e", 0.2716, 0.1956, 0.6252], ["H", "4e", 0.3064, 0.6306, 0.3473], ["H", "4e", 0.3673, 0.5247, 0.1143], ["H", "4e", 0.4006, 0.188, 0.8236], ["H", "4e", 0.4005, 0.5098, 0.312], ["H", "4e", 0.484, 0.2096, 0.4106]], "relaxed_in": "r²SCAN", "starting_structure": "a calculated one from the Materials Project", "slab": {"atoms": 228, "thickness_A": 24.1, "surface_cell": {"a": 6.14, "b": 16.38, "gamma": 79.1}}}, "values": {"surface_energy_J_per_m2": 0.34, "ionisation_energy_eV": 6.99, "electron_affinity_eV": 3.46, "ionisation_energy_hse06_eV": 7.77, "electron_affinity_hse06_eV": 3.04, "gap_at_face_eV": 2.75, "filled_surface_states_above_valence_top_eV": 0.63, "empty_surface_states_below_conduction_bottom_eV": 0.14, "tensile_surface_stress_averaged_over_directions_N_per_m": 0.3, "outer_atoms_move_out_from_slab_middle_A": {"H": 0.17}}, "ground_state": {"method": "r²SCAN", "program": "dft", "energy_above_hull_meV_per_atom": 0, "magnetic_order": "none"}, "notes_on_the_results": {"notes": ["Relaxing moves H atoms by up to 1.8 Å, so the values are of a face that has rearranged, and may no longer end as it was cut.", "Another cut of this face gives 0.31 J/m²."]}, "run_times": {"this_property": ["The learned potential PET-OMat, first guess at the structure, which DFT may not use (76 atoms): 12 s on 4 vCPUs (Intel Xeon).", "The learned potential PET-OMat, screening and relaxations of candidate slabs, 5 runs: from 7 s (at most 128 atoms) to 13 min (at most 200 atoms, 6 faces) on 16 vCPUs (Intel Xeon), summing to 26 min.", "r²SCAN relaxation in a fixed cell, 10 runs (cell with vacuum): from 20 s (76 atoms, 6 k-points, 7 steps) to 2.0 min (228 atoms, 3 k-points, 6 steps) on 16 vCPUs, summing to 13 min.", "r²SCAN single point, 18 runs: from 10 s (76 atoms, 2 k-points, cell with vacuum) to 2.8 min (152 atoms, 8 k-points, cell with vacuum) on 16 vCPUs, summing to 14 min.", "r²SCAN single point with band energies, 7 runs: from 10 s (76 atoms, 6 k-points, bands at 1 k-point) to 5.3 min (228 atoms, 8 k-points, bands at 17 k-points, cell with vacuum) on 16 vCPUs (Intel Xeon), summing to 17 min.", "HSE06 single point with band energies (76 atoms, 6 k-points, bands at 2 k-points): 26 s on 32 vCPUs (Intel Xeon).", "HSE06 single point, 5 runs (cell with vacuum): from 36 s (76 atoms, 2 k-points) to 2.2 min (152 atoms, 2 k-points) on 16 vCPUs (Intel Xeon), summing to 6.8 min.", "Together these used 21 vCPU-hours.", "These runs were for 5 cuts of its faces together."]}}